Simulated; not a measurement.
{"formula": "HfZrO4", "space_group": "P-1", "property": "a dopant's or impurity's charge states, levels and formation energy", "of": {"defect": "In on Zr's site"}, "series": ["Guests on Zr's site in HfZrO4 (P-1)", "In on Zr's site in different crystals"], "results": {"r²SCAN": {"method": {"name": "r²SCAN supercell at one k-point, searched from several starting structures in PBEsol, corrected for its size, and set against HSE06's band edges, with the energies of the states that are stable or nearly so from a larger supercell of 144 atoms", "program": "VASP 6.6.1 for the supercells and the alignment of the band edges, and our DFT code for the host's permittivities, gap in HSE06 and competing phases, with our own scripts for the search, the relaxations and the size correction", "known_error": "As it's run here, 23 levels of single acceptors were 0.20 eV from measured ones on average, or 48% of their mean depth, and mostly too deep. It gave no value for 1 more, which may be the harder ones. The tests of the method as it's run here weren't blind: the calculation, and our rules for which values count, were refined after results on those cases had been seen, though nothing was fitted to them. With earlier builds and no larger supercell, a blind test missed our pass mark on 15 acceptors, whose depths were 0.20 eV from measured ones on average (75% of the mean depth), and mostly too large. Localised holes have come out as much as 0.8 eV too deep, which for Zn in Ga₂O₃ was 108% of the measured depth. Formation energies were checked only for 8 interstitial 3d metals in Si, and were 0.43 eV (16%) from measured ones on average, and mostly too low.", "formation_energies": "They are VASP's, all lowered by 0.04 eV, which is our DFT code's difference from it on single points at a charge of −1, each with its own elements. That is because VASP's PAW files here are lighter."}, "values": {"host_band_gap_in_HSE06_eV": 5.38, "stable_charges": [1, 0, -1], "further_charges_may_be_stable": true, "transition_levels": [{"charges": "+1/0", "above_valence_band_eV": null, "below_conduction_band_eV": null}, {"charges": "0/-1", "rests_on": "the carrier's orbital in the distorted cell without it, which avoids self-interaction", "above_valence_band_eV": 0.89, "below_conduction_band_eV": 4.49, "kind": "hole localised at the defect"}], "formation_energy_with_fermi_level_at_valence_band_top_eV": {"+1": 1.43, "0": 2.04, "-1": 2.93}, "formation_energy_with_fermi_level_in_mid_gap_eV": 0.24, "growth_for_these_energies": {"favours_the_defect": "most", "chemical_potentials_from_elements_at_0_K_eV": {"In": -2.98, "Zr": -9.04}, "in_equilibrium_with": ["O₂ gas at 1000 K and 1 bar", "solid In₂O₃ from the Materials Project", "solid ZrO₂ from the Materials Project"]}, "unpaired_electrons": {"+1": 0, "0": 1, "-1": 0}, "capture_of_a_carrier": {"charge_before": 0, "captures": "electron", "zero_phonon_line_eV": 4.49, "relaxation_energy_eV": 1.11, "mean_phonon_energy_meV": 49, "huang_rhys_factor": 22.8, "classical_barrier_to_nonradiative_capture_eV": 2.58, "emission_peak_if_radiative_eV": 3.38}}, "bader_charges": {"method": "Bader's partition of r²SCAN's density in our DFT code, on VASP's structures and spins, in units of e. They are usually much smaller than formal charges.", "by_the_cell's_charge": {"+3": {"guest": 2.05, "atom_that_it_replaces": 2.69, "nearest_neighbours": [{"element": "O", "count": 7, "mean_charge": -1.08}]}, "+1": {"guest": 2.04, "atom_that_it_replaces": 2.69, "nearest_neighbours": [{"element": "O", "count": 7, "mean_charge": -1.18}]}, "−1": {"guest": 2.03, "atom_that_it_replaces": 2.69, "nearest_neighbours": [{"element": "O", "count": 7, "mean_charge": -1.35}]}}}, "second_code": {"method": "Our DFT code repeated the stable states in r²SCAN as single points on VASP's structures and spins, with its own PAW files and its own energies of the elements. It then searched each for a lower electronic state, with the spin free and the atoms held. The structures, the band edges, any change in a larger supercell and any hydrogen-like estimate are taken from the first calculation, so those aren't checked. For a localised carrier only the closed shell at its structure was repeated, since its energy is taken from that.", "levels_above_valence_band": {"(0/−1)": {"VASP_eV": 0.89, "dft_eV": 0.89, "difference_as_percent_of_the_gap": 0.0}}, "formation_energy_from_the_elements_in_mid_gap": {"VASP_eV": 6.34, "dft_eV": 6.3, "difference_as_percent": -0.6}, "search_by_charge": {"+3": "It found no state more than 0.05 eV lower.", "+1": "It found no state more than 0.05 eV lower.", "−1": "It found no state more than 0.05 eV lower."}}}, "HSE06": {"method": {"name": "HSE06 supercell at one k-point, with the atoms relaxed from where r²SCAN left them after a search in PBEsol, and corrected for its size, with r²SCAN's changes of energy in a larger supercell of 144 atoms", "program": "Our DFT code, after the semilocal runs in VASP 6.6.1, with our own scripts for the search, the relaxations and the size correction", "known_error": "As it's run here, 22 levels of single acceptors were 0.12 eV from measured ones on average, or 29% of their mean depth. It gave no value for 2 more, which may be the harder ones. The tests of the method as it's run here weren't blind: the calculation, and our rules for which values count, were refined after results on those cases had been seen, though nothing was fitted to them. It usually binds a localised hole less deeply than the study in r²SCAN does."}, "values": {"host_band_gap_eV": 5.45, "stable_charges": [1, -1], "further_charges_may_be_stable": true, "transition_levels": [{"charges": "+1/-1", "above_valence_band_eV": 0.91, "below_conduction_band_eV": 4.53}]}}, "DD-RSH-CAM": {"method": {"name": "DD-RSH-CAM supercell at one k-point, with the atoms relaxed from where r²SCAN left them after a search in PBEsol, and corrected for its size, with r²SCAN's changes of energy in a larger supercell of 144 atoms", "program": "Our DFT code, after the semilocal runs in VASP 6.6.1, with our own scripts for the search, the relaxations and the size correction", "known_error": "As it's run here, 20 levels of single acceptors were 0.53 eV from measured ones on average, or 122% of their mean depth, and mostly too deep. We count that as a miss. It gave no value for 4 more, which may be the harder ones. The tests of the method as it's run here weren't blind: the calculation, and our rules for which values count, were refined after results on those cases had been seen, though nothing was fitted to them. Localised holes have come out over 1 eV too deep, which for Li in MgO is over 150% of the measured depth."}, "values": {"host_band_gap_eV": 6.53, "stable_charges": [1, -1], "further_charges_may_be_stable": true, "transition_levels": [{"charges": "+1/-1", "above_valence_band_eV": 1.63, "below_conduction_band_eV": 4.9}]}}}, "formation_energy_from_the_elements_in_mid_gap": {"about": "The guest comes from its element at 0 K, and any atom that it replaces returns to its own, so no compound limits their chemical potentials. The Fermi level is in the middle of HSE06's gap, and each method has its own lowest charge there. The elements have r²SCAN's structures and magnetic orders in each method, but for weak moments and moves worth under 0.05 eV, and any change that r²SCAN found in a larger supercell is added in each. Unless it's noted otherwise, the r²SCAN and rev-vdW-DF2 values are VASP's, shifted by our DFT code's difference from it on single points in r²SCAN. The HSE06 value comes from the same code and supercells as its levels, with no dispersion forces. The rev-vdW-DF2 value comes from single points in VASP on r²SCAN's structures and spins, at each charge within 0.5 eV of the lowest in r²SCAN. HSE06's and rev-vdW-DF2's formation energies haven't been checked against measurements. HSE06's value rests on elemental Zr, and a hybrid is poorly suited to a metal with partly filled d bands.", "r²SCAN": {"program": "VASP, shifted towards our DFT code", "charge": -1, "energy_eV": 6.3}, "HSE06": {"program": "our DFT code", "charge": -1, "energy_eV": 6.56, "by_charge_with_fermi_level_at_valence_band_top_eV": {"+1": 7.46, "−1": 9.29}}, "rev-vdW-DF2": {"program": "VASP, shifted towards our DFT code", "charge": -1, "energy_eV": 6.27}, "agreement": {"on_the_sign": "they agree", "spread_eV": 0.29, "spread_as_percent_of_the_mean_size": 5}}, "explaining_quantities": {"about": "These are for the first supercell, and the charges that came out stable, except those whose energy is only an estimate. Each functional relaxes from the last one's structure, and stops once it's predicted to gain under 8 meV more (16 in r²SCAN, after its first step), so distances may be a few hundredths of an Å off its own minimum, or still the last one's. One k-point can split bonds that should be equal, by as much as 6% for a soft centre in a narrow gap, and so a splitting of that size doesn't show a real distortion. A guest's move off its site may be false too. Orbitals are Kohn–Sham ones at the supercell's one k-point, which misses the band edges, and count from that functional's own valence-band top with no correction for the cell's charge, so they aren't transition levels. The nearest atoms needn't all be bonded.", "host_band_edges_on_r²SCAN's_structure_with_the_mean_potentials_aligned": {"r²SCAN": {"valence_band_top_eV": 0.0, "conduction_band_bottom_eV": 4.29}, "HSE06": {"valence_band_top_eV": -0.7, "conduction_band_bottom_eV": 4.68}}, "host_static_permittivity_in_r²SCAN_principal_values": [15.5, 19.6, 21.4], "r²SCAN": {"moments_and_shares": "within VASP's atomic spheres", "nearest_atoms_of_the_replaced_atom_Å": {"O": [2.06, 2.07, 2.15, 2.16, 2.18, 2.26, 2.27]}, "by_charge": {"+3": {"is_settled": false, "nearest_atoms_Å": {"O": [2.07, 2.17, 2.18, 2.21, 2.23, 2.26, 2.32]}, "guest_off_its_site_Å": 0.24, "largest_move_of_a_host_atom_Å": 1.13, "the_cell's_moment_μB": 0, "highest_filled_orbital": {"eV": -0.17, "percent_on_the_guest": 0}, "lowest_empty_orbital": {"eV": 3.35, "percent_on_the_guest": 0}}, "+1": {"nearest_atoms_Å": {"O": [2.1, 2.18, 2.19, 2.24, 2.25, 2.38]}, "guest_off_its_site_Å": 0.21, "largest_move_of_a_host_atom_Å": 0.95, "the_cell's_moment_μB": 0, "highest_filled_orbital": {"eV": 0.02, "percent_on_the_guest": 1}, "lowest_empty_orbital": {"eV": 3.58, "percent_on_the_guest": 0}}, "0": {"nearest_atoms_Å": {"O": [2.11, 2.16, 2.21, 2.23, 2.24, 2.37]}, "guest_off_its_site_Å": 0.12, "largest_move_of_a_host_atom_Å": 0.12, "percent_of_the_trapped_carrier_on_the_guest": 0}, "-1": {"nearest_atoms_Å": {"O": [2.11, 2.12, 2.18, 2.22, 2.26, 2.29, 2.37]}, "guest_off_its_site_Å": 0.05, "largest_move_of_a_host_atom_Å": 0.08, "the_cell's_moment_μB": 0, "highest_filled_orbital": {"eV": -0.02, "percent_on_the_guest": 0}, "lowest_empty_orbital": {"eV": 4.51, "percent_on_the_guest": 1}}}}, "HSE06": {"moments_and_shares": "Hirshfeld's and Voronoi's, in our DFT code", "nearest_atoms_of_the_replaced_atom_Å": {"O": [2.05, 2.06, 2.14, 2.16, 2.17, 2.26, 2.27]}, "by_charge": {"+3": {"is_settled": false, "nearest_atoms_Å": {"O": [2.07, 2.16, 2.17, 2.19, 2.21, 2.25, 2.31]}, "guest_off_its_site_Å": 0.26, "largest_move_of_a_host_atom_Å": 1.13, "the_cell's_moment_μB": 0, "highest_filled_orbital": {"eV": -0.15, "percent_on_the_guest": 0}, "lowest_empty_orbital": {"eV": 5.24, "percent_on_the_guest": 1}}, "+1": {"nearest_atoms_Å": {"O": [2.1, 2.17, 2.18, 2.23, 2.26, 2.39]}, "guest_off_its_site_Å": 0.22, "largest_move_of_a_host_atom_Å": 0.96, "the_cell's_moment_μB": 0, "highest_filled_orbital": {"eV": 0.03, "percent_on_the_guest": 1}, "lowest_empty_orbital": {"eV": 5.27, "percent_on_the_guest": 1}}, "-1": {"nearest_atoms_Å": {"O": [2.11, 2.13, 2.19, 2.22, 2.24, 2.29, 2.38]}, "guest_off_its_site_Å": 0.04, "largest_move_of_a_host_atom_Å": 0.09, "the_cell's_moment_μB": 0, "highest_filled_orbital": {"eV": 0.01, "percent_on_the_guest": 0}, "lowest_empty_orbital": {"eV": 5.69, "percent_on_the_guest": 1}}}}, "DD-RSH-CAM": {"moments_and_shares": "Hirshfeld's and Voronoi's, in our DFT code", "nearest_atoms_of_the_replaced_atom_Å": {"O": [2.05, 2.06, 2.13, 2.15, 2.16, 2.26, 2.28]}, "by_charge": {"+3": {"is_settled": false, "nearest_atoms_Å": {"O": [2.07, 2.16, 2.18, 2.23, 2.3]}, "guest_off_its_site_Å": 0.27, "largest_move_of_a_host_atom_Å": 1.13, "the_cell's_moment_μB": 0, "highest_filled_orbital": {"eV": -0.15, "percent_on_the_guest": 0}, "lowest_empty_orbital": {"eV": 6.38, "percent_on_the_guest": 3}}, "+1": {"nearest_atoms_Å": {"O": [2.1, 2.16, 2.19, 2.21, 2.26, 2.4]}, "guest_off_its_site_Å": 0.23, "largest_move_of_a_host_atom_Å": 0.97, "the_cell's_moment_μB": 0, "highest_filled_orbital": {"eV": 0.0, "percent_on_the_guest": 0}, "lowest_empty_orbital": {"eV": 6.49, "percent_on_the_guest": 1}}, "-1": {"nearest_atoms_Å": {"O": [2.1, 2.12, 2.19, 2.21, 2.23, 2.31, 2.39]}, "guest_off_its_site_Å": 0.04, "largest_move_of_a_host_atom_Å": 0.1, "the_cell's_moment_μB": 0, "highest_filled_orbital": {"eV": 0.0, "percent_on_the_guest": 0}, "lowest_empty_orbital": {"eV": 6.78, "percent_on_the_guest": 1}}}}}, "structure": {"host": {"relaxed_in": "r²SCAN", "relaxed_by": "our DFT code", "cell": {"a": 5.133, "b": 5.204, "c": 5.312, "alpha": 89.89, "beta": 80.57, "gamma": 89.85}, "sites": [["Hf", "2i", 0.2229, 0.4587, 0.2084], ["Zr", "2i", 0.2246, 0.0427, 0.7095], ["O", "2i", 0.0505, 0.7554, 0.9784], ["O", "2i", 0.052, 0.7403, 0.4782], ["O", "2i", 0.4289, 0.167, 0.3435], ["O", "2i", 0.4318, 0.3345, 0.8447]], "starting_structure": "an ordered model of a disordered alloy, made by putting other elements into a structure from the Materials Project or the Crystallography Open Database and relaxing it with the learned potential PET-OMat"}, "defect_in_r²SCAN": {"supercell_vectors_Å": [[-6.006, 5.199, -5.218], [-6.042, -5.209, -5.214], [-3.35, 0.023, 10.493]], "the_16_nearest_atoms_from_the_guest_by_charge_Å": {"+3, not settled": [["O", -0.6, -1.44, 1.36], ["O", -0.83, 1.24, 1.58], ["O", -0.96, -1.44, -1.31], ["O", 1.14, 0.87, -1.68], ["O", -1.45, 1.27, -1.13], ["O", 1.22, 1.84, -0.49], ["O", 2.07, -0.78, 0.71], ["Hf", -2.12, -2.48, 0.32], ["O", 2.1, -1.55, 2.0], ["Zr", -1.62, -0.3, 2.97], ["Hf", -2.03, 2.73, 0.31], ["Zr", -2.58, -0.35, -2.33], ["Hf", -0.29, 2.36, -2.62], ["O", -3.34, -1.06, -0.5], ["Hf", 0.52, 2.4, 2.65], ["O", 1.42, -1.68, -2.92]], "+1": [["O", -0.63, -1.39, 1.43], ["O", 1.87, -0.89, -0.34], ["O", 1.21, 1.79, -0.27], ["O", -1.05, -1.43, -1.28], ["O", -1.48, 1.28, -1.08], ["O", -0.91, 1.27, 1.62], ["O", 1.13, 1.24, -1.68], ["Hf", -2.17, -2.45, 0.4], ["Zr", 2.64, -0.3, -2.21], ["Zr", -1.69, -0.26, 3.03], ["Hf", -2.08, 2.77, 0.38], ["Zr", -2.64, -0.3, -2.27], ["O", -3.36, -0.99, -0.39], ["Hf", -0.43, 2.42, -2.64], ["O", 1.29, -1.65, -2.97], ["Hf", 0.45, 2.42, 2.71]], "0": [["O", 1.85, -0.98, -0.23], ["O", -0.65, -1.43, 1.48], ["O", 1.3, 1.6, 0.77], ["O", 0.8, 0.8, -1.9], ["O", -1.59, 1.25, -0.96], ["O", -1.1, -1.54, -1.19], ["O", -1.08, 1.21, 1.72], ["Zr", 2.49, -0.33, -2.16], ["Hf", -2.2, -2.51, 0.48], ["Zr", -2.65, -0.33, -2.14], ["Hf", -0.41, 2.26, -2.58], ["Hf", -2.16, 2.68, 0.47], ["O", -3.37, -0.99, -0.22], ["Zr", -1.74, -0.33, 3.08], ["Hf", 0.46, 2.31, 2.7], ["O", 1.3, -1.87, -2.86]], "-1": [["O", 1.8, -1.06, -0.29], ["O", 1.17, 1.61, 0.74], ["O", -0.7, -1.47, 1.46], ["O", 0.72, 0.7, -1.98], ["O", -1.64, 1.19, -0.99], ["O", -1.14, -1.58, -1.21], ["O", -1.19, 1.14, 1.7], ["Zr", 2.43, -0.41, -2.19], ["Hf", -2.25, -2.55, 0.46], ["Hf", 0.43, 2.2, 2.61], ["Hf", -0.46, 2.19, -2.61], ["Hf", -2.21, 2.62, 0.45], ["Zr", -2.69, -0.39, -2.16], ["Zr", -1.8, -0.38, 3.06], ["O", -3.42, -1.04, -0.24], ["O", 1.24, -1.94, -2.9]]}}}, "notes": {"on all the methods": ["Charges from +3 to −3 were calculated, in a supercell of 72 atoms whose images lie 9.5 Å apart. There, at one mean-value k-point, away from Γ, VASP relaxed 130 defect structures with PBEsol, and then, with r²SCAN, the best at each charge that the defect held. A relaxation stops, often at its first step in the second functional, once it is predicted to gain under 4 meV more in the first or 8 meV in the second (16 after its first step), and that gain is counted. One that runs out of steps may have up to 50 meV left. The size correction (after Kumagai and Oba) uses a static permittivity of 16 to 21 by axis. Of the structures in PBEsol, 28 began from random distortions, at charges of +2, +1 and −1, and 22 of these came to no usable end. Where PBEsol left other forms near the best there, the lowest few were relaxed in r²SCAN too. Last, at +3 and +1, 32 in PBEsol began with two of the host's O atoms joined, which led to a lower state at a charge of +3. That stage, with its finds carried to nearby charges, lowered the first supercell's own state by 2.78 eV at +3.", "This In has no valence electron left to give once the defect's charge is −1, so at +1 and +3 the further holes are on the host's atoms.", "Only the nearest neighbours are listed, so longer bonds may be left out.", "Every value leaves out spin–orbit coupling, which in r²SCAN hardly changes the host's gap.", "The host was relaxed with its symmetry kept. On a coarser k-mesh that both codes took, VASP's gap with the supercell's PAW files differs from our DFT code's in HSE06 by −0.027 eV (−0.5%), and in DD-RSH-CAM by −0.047 eV (−0.7%). The conduction-band bottom is set by our DFT code's gap, so depths below it from VASP's cells would change by as much against VASP's own.", "DD-RSH-CAM's share of exact exchange comes from the electronic permittivity in r²SCAN, and wasn't made self-consistent. Fitted to the screening in the random-phase approximation on r²SCAN's bands, its inverse range is 1.49 Å⁻¹.", "The search can still miss a lower structure. In 91 settled defects of a random sample, twelve further random starting structures at each charge that they held lowered the least energy at some Fermi level by over 0.1 eV in 11, in r²SCAN's first supercell. The median of those falls was 0.4 eV (17% of the gap), and the largest 1.9 eV. Counting unstable charges too, 27 of 424 states fell by over 0.1 eV. This record's values include no such further random structures.", "To scale any error here, 0.1 eV is 1.9% of this crystal's gap in HSE06. The tests and other runs of ours that the methods' notes cite mostly used earlier builds of the programs."], "on r²SCAN": ["Aligned by the mean electrostatic potential, HSE06's valence-band top lies 0.70 eV below r²SCAN's, and its conduction-band bottom 0.39 eV above r²SCAN's, whose gap is 4.29 eV with the supercell's settings. Unless it is said below, a deep level stays put while those edges move, so its depth changes by that edge's shift.", "With r²SCAN, VASP also relaxed the states that are stable or nearly so in a larger supercell, of 144 atoms whose images lie 12.4 Å apart, and corrected them likewise. That changed their energies by +0.24 eV at +3, +0.07 eV at +1, −0.01 eV at 0 with the hole trapped and +0.01 eV at −1. The results include those changes, while the structures and the relaxation that follows a capture are the first cell's. Any other charge takes the change of the nearest one that was repeated without a trapped carrier. Counting from the valence-band top, the first cell alone gave (+3/+1) unsettled at 0.48 eV; (+1/0) at 0.69 eV; (0/−1) at 0.87 eV.", "The level (+1/0) isn't settled, since if the localised hole comes out too deep, it comes out too near the valence band. The crossing (+1/−1) doesn't depend on that, and lies 0.75 eV above the valence-band top. At the level (0/−1) the hole is localised on a single O (one with 2 Hf and 1 In neighbours). Its energy is taken from the orbital that it empties, in the distorted cell with that orbital filled, since r²SCAN would spread it out, and moves with the valence-band top from r²SCAN to HSE06.", "At a charge of −1, it has 7 O at 2.11 to 2.37 Å, where Zr had 7 O at 2.05 to 2.27 Å. At a charge of +3, it has 7 O at 2.07 to 2.32 Å, where Zr had 7 O at 2.05 to 2.27 Å, and 2 O atoms have moved 1.1 Å off their sites, and two O have formed a bond of 1.50 Å. At a charge of 0 the defect has the localised hole. 73% of its orbital is on one O, with 6% on another O nearby.", "At a charge of 0 the defect can capture an electron from the conduction-band bottom, which frees 4.49 eV. The atoms then move, by 2.9 amu^½ Å in mass-weighted distance, and give 1.11 eV to phonons, so the emission peaks at 3.38 eV. Of that relaxation, 0.35 eV is the correction for the cell's size, mostly for the ions' polarisation beyond it. The motion and its forces are only those within the cell. By the forces that set off that motion, the phonons' mean energy is 49 meV, and so the Huang–Rhys factor is 23. That makes the band 0.55 eV wide at half its height in the cold, and 0.64 eV at 300 K. The two states' parabolas cross 2.6 eV up, which is the classical barrier to capture without light. Any error in HSE06's gap passes into these energies. Stiff modes rule the phonons' mean energy, so the Huang–Rhys factor is a lower bound. The electron is taken from its band's edge, though by this method it first traps itself in this crystal, by 0.17 eV, which would lower the zero-phonon line by as much. In our tests of an earlier version of this method in GaN, emission peaks were 0.15 to 0.9 eV too low, or 4 to 26% of its gap.", "These further numbers aren't settled. A state at a charge of +2 isn't counted, since this method can't put a further, loosely held hole on the same footing as the trapped first one. If it is counted, then by r²SCAN's own states, at +3, +2, +1 and −1, without the trapped one, the metastable (+3/+2) lies 0.93 eV above the valence-band top. A carrier in a wide orbital is counted from its band edge there, and moves with it from r²SCAN to HSE06. The energy of so spread a hole depends on the cell. At its one k-point, the perfect crystal's highest filled level lies 0.05 eV below the valence-band top.", "At a charge of +3, but for the move of the valence-band top to HSE06's, holes are bound hardly more deeply than in the perfect crystal, if at all, and may lie on the host. So that charge isn't counted. By this method a hole also traps itself in the perfect crystal, by 0.35 eV, so no more than the rest of its depth binds it to the defect. Whether a charge more positive than +1 is stable isn't known, since that turns on an energy that this method can't give.", "These numbers aren't settled, and are only for information. With the Fermi level at the valence-band top, the formation energy came out at 0.64 eV at a charge of +3. Counted from the valence-band top, the runs put the level (+3/+1) at 0.39 eV and the level (+1/0) at 0.61 eV.", "O₂ is taken as no richer than at 1000 K and 1 bar, and all else is at 0 K. With the Fermi level less than 2.45 eV below the conduction-band bottom its energy is below zero, so it would form until it had pushed the Fermi level back.", "The charge 0 is stable by only 0.14 eV, which is within this method's error, so it may not be stable at all. HSE06 often makes so wide a gap too narrow, by a few tenths of an eV or, in the widest, by over 2 eV, so levels may lie further from one edge or both than is given, and one just inside the true gap may be missed. The edges' error also passes into the formation energies of charged states, and of those with a shallow or localised carrier.", "The chemical potentials rest on energies at 0 K in r²SCAN, by our DFT code, of the elements, the host and any competing phases, each relaxed within its symmetry and searched for lower magnetic states in small cells. Those phases were picked from lists of known and predicted crystals by earlier calculations and learned potentials' estimates, so one may have been missed. Unmeasured cells that seem to be only the host with a little of the guest weren't counted.", "Between the charges +3 and +1 this In's Bader charge changes by only 0.01 e, so the carriers that make that difference probably lie mostly on the host's atoms.", "Between the charges +1 and −1 this In's Bader charge changes by only 0.01 e, so the carriers that make that difference probably lie mostly on the host's atoms."], "on HSE06": ["Our DFT code then relaxed the perfect cell and five of the defect's structures in HSE06, on the same lattice. The perfect cell's atoms moved by up to 0.02 Å, which gained 0.10 eV, and the defect's structures were given the same moves beforehand. The valence-band top and the gap of 5.45 eV are HSE06's by our DFT code for the crystal's own cell, whose atoms were relaxed likewise, but on a k-mesh and with its symmetry kept. That widened the gap by 0.07 eV.", "The study in r²SCAN has these doubts. At a charge of +3, but for the move of the valence-band top to HSE06's, holes are bound hardly more deeply than in the perfect crystal, if at all, and may lie on the host. So that charge isn't counted. By this method a hole also traps itself in the perfect crystal, by 0.35 eV, so no more than the rest of its depth binds it to the defect. Whether a charge more positive than +1 is stable isn't known, since that turns on an energy that this method can't give. The hybrid started only from its structures, so a level beside a charge of +3 isn't settled here either.", "At a charge of +3, some of the holes are in a bond between the host's own O atoms. In HSE06 the lowest such bond that we found in the perfect crystal, calculated likewise, has its own level (+2/0) 0.58 eV above the valence-band top. The defect's state in HSE06 lies 0.06 eV higher than it would with such holes in such bonds far away, so they are taken as the host's, and that method counts no charge from +3 up. Whether a charge more positive than +1 is stable isn't known.", "At each structure's end our DFT code searched for a lower electronic state, with the net spin free. The atoms were held in that search, so it can miss a state that is lower only once they have moved. For the states that count it found none more than 0.03 eV lower.", "With r²SCAN, VASP also relaxed the states that are stable or nearly so in a larger supercell, of 144 atoms whose images lie 12.4 Å apart, and corrected them likewise. That changed their energies by +0.24 eV at +3, +0.07 eV at +1, −0.01 eV at 0 and +0.01 eV at −1. HSE06 wasn't run in that cell, and its energies at those charges are given the same changes. Any other charge takes the change of the nearest one that was repeated without a trapped carrier. Where its own hole is spread and not trapped, that state takes the change of the one without it.", "As the Fermi level rises through the gap, the defect's charge seems to go from +3 to +1, then −1. (+3/+1) isn't settled: at a charge of +2, its electron might trap itself in so polar a crystal, and no distortion that would trap it was calculated. Whatever that state's energy, the charges +3 and +1 cross 0.55 eV above the valence-band top and 4.90 eV below the conduction-band bottom. The charge of +1 may not be stable at all, since the state at a charge of +2 may lie lower. (+1/−1) lies 0.91 eV above the valence-band top and 4.53 eV below the conduction-band bottom. It takes more than one electron at once (negative U), and there the charge 0 lies 0.28 eV higher.", "Counting from the valence-band top, the study from r²SCAN's energies, in HSE06's gap of 5.38 eV on r²SCAN's structure, has (+3/+1) unsettled at 0.39 eV; (+1/0) unsettled at 0.61 eV; (0/−1) at 0.89 eV. That study's energy at a charge of 0 isn't plain r²SCAN's, whose self-interaction tends to spread a carrier. The trapped hole's energy is taken from its orbital, as calculated in the same structure without that carrier. Not all of that study's levels are settled.", "At a charge of −1, it has 7 O at 2.11 to 2.38 Å, where Zr had 7 O at 2.04 to 2.27 Å. At a charge of +3, it has 7 O at 2.07 to 2.31 Å, where Zr had 7 O at 2.04 to 2.27 Å, and lies 0.3 Å off the site, and 2 O atoms have moved 1.1 Å off their sites, and two O have formed a bond of 1.45 Å.", "The defect's own relaxation in HSE06 gained 0.07 eV at +3, 0.03 eV at +1, 0.01 eV at 0 and 0.01 eV at −1. With self-interaction taken out, the study in r²SCAN traps a hole 0.89 eV from the valence-band top, at a charge of 0. Methods can differ by half an eV or more on such a carrier, even on one structure.", "The following capture's numbers are only for information, and aren't settled, since one of its two states isn't counted as stable. At a charge of 0 the defect can capture an electron from the conduction-band bottom, which frees 4.81 eV. Of that relaxation, 0.36 eV is the correction for the cell's size, mostly for the ions' polarisation beyond it. The motion and its forces are only those within the cell. By the forces that set off that motion, the phonons' mean energy is 48 meV, and so the Huang–Rhys factor is 28. That makes the band 0.60 eV wide at half its height in the cold, and 0.70 eV at 300 K. The two states' parabolas cross 2.2 eV up, which is the classical barrier to capture without light. Any error in HSE06's gap passes into these energies. This capture is at the level (0/−1), 0.64 eV above the valence-band top and 4.81 eV below the conduction-band bottom. That isn't among the levels above, since the state at a charge of 0 misses being stable by 0.28 eV where it comes nearest. In that state, with one unpaired electron and 79% of the atoms' spin on one O, it has 7 O at 2.10 to 2.38 Å, where Zr had 7 O at 2.04 to 2.27 Å.", "These further numbers aren't settled. A state at a charge of +2 isn't counted, since a carrier is held only weakly or loosely, and a distortion that wasn't calculated might trap it. If it is counted, then by HSE06's own states, at +3, +2, +1, 0 and −1, the metastable (+3/+2) lies 0.61 eV above the valence-band top, and the uncounted state at a charge of +2 misses being stable by 0.05 eV.", "HSE06 often makes so wide a gap too narrow, by a few tenths of an eV or, in the widest, by over 2 eV, so levels may lie further from one edge or both than is given, and one just inside the true gap may be missed."], "on DD-RSH-CAM": ["Our DFT code then relaxed the perfect cell and five of the defect's structures in DD-RSH-CAM, on the same lattice. The perfect cell's atoms moved by up to 0.06 Å, which gained 0.20 eV, and the defect's structures were given the same moves beforehand. The valence-band top and the gap of 6.53 eV are DD-RSH-CAM's by our DFT code for the crystal's own cell, whose atoms were relaxed likewise, but on a k-mesh and with its symmetry kept. That widened the gap by 0.14 eV. DD-RSH-CAM's share of exact exchange falls from 100% at short range to 21% at long range, which is the inverse of the crystal's electronic permittivity, and is half way between at 0.3 Å. Where a band edge is made of d levels whose shell isn't full, DD-RSH-CAM's gap can be far too wide: by 1 to 3 eV in the monoxides from MnO to NiO (Liu et al., 2020, J. Phys.: Condens. Matter 32, 015502). In our tests it is 0.7 eV too wide in TiO₂, whose shell is empty, and in LiCoO₂, whose cobalt has no moment, it is 6.5 eV where HSE06 gives 4.2.", "The study in r²SCAN has these doubts. At a charge of +3, but for the move of the valence-band top to HSE06's, holes are bound hardly more deeply than in the perfect crystal, if at all, and may lie on the host. So that charge isn't counted. By this method a hole also traps itself in the perfect crystal, by 0.35 eV, so no more than the rest of its depth binds it to the defect. Whether a charge more positive than +1 is stable isn't known, since that turns on an energy that this method can't give. The hybrid started only from its structures, so a level beside a charge of +3 isn't settled here either.", "At a charge of +3, some of the holes are in a bond between the host's own O atoms. In DD-RSH-CAM the lowest such bond that we found in the perfect crystal, calculated likewise, has its own level (+2/0) 1.29 eV above the valence-band top. The defect's state in DD-RSH-CAM lies 0.07 eV higher than it would with such holes in such bonds far away, so they are taken as the host's, and that method counts no charge from +3 up. Whether a charge more positive than +1 is stable isn't known.", "At each structure's end our DFT code searched for a lower electronic state, with the net spin free. The atoms were held in that search, so it can miss a state that is lower only once they have moved. For the states that count it found none more than 0.03 eV lower.", "With r²SCAN, VASP also relaxed the states that are stable or nearly so in a larger supercell, of 144 atoms whose images lie 12.4 Å apart, and corrected them likewise. That changed their energies by +0.24 eV at +3, +0.07 eV at +1, −0.01 eV at 0 and +0.01 eV at −1. DD-RSH-CAM wasn't run in that cell, and its energies at those charges are given the same changes. Any other charge takes the change of the nearest one that was repeated without a trapped carrier. Where its own hole is spread and not trapped, that state takes the change of the one without it.", "As the Fermi level rises through the gap, the defect's charge seems to go from +3 to +1, then −1. (+3/+1) isn't settled, and came out 1.26 eV above the valence-band top and 5.27 eV below the conduction-band bottom. It takes more than one electron at once, but there the charge +2 lies 0.06 eV higher, so near that a negative U isn't shown. (+1/−1) lies 1.63 eV above the valence-band top and 4.90 eV below the conduction-band bottom. It takes more than one electron at once, but there the charge 0 lies 0.09 eV higher, so near that a negative U isn't shown.", "Counting from the valence-band top, the study from r²SCAN's energies, in HSE06's gap of 5.4 eV, has (+3/+1) unsettled at 0.39 eV; (+1/0) unsettled at 0.61 eV; (0/−1) at 0.89 eV. That puts (0/−1) 4.49 eV below HSE06's conduction-band bottom. That study's energy at a charge of 0 isn't plain r²SCAN's, whose self-interaction tends to spread a carrier. The trapped hole's energy is taken from its orbital, as calculated in the same structure without that carrier. Not all of that study's levels are settled.", "At a charge of −1, it has 7 O at 2.10 to 2.39 Å, where Zr had 7 O at 2.04 to 2.28 Å. At a charge of +3, it has 7 O at 2.07 to 2.30 Å, where Zr had 7 O at 2.04 to 2.28 Å, and lies 0.3 Å off the site, and 2 O atoms have moved 1.1 Å off their sites, and two O have formed a bond of 1.45 Å.", "The defect's own relaxation in DD-RSH-CAM gained 0.08 eV at +3, 0.48 eV at +2, 0.04 eV at +1, 0.03 eV at 0 and 0.01 eV at −1. With self-interaction taken out, the study in r²SCAN traps a hole 0.89 eV from the valence-band top, at a charge of 0. Methods can differ by half an eV or more on such a carrier, even on one structure.", "The following capture's numbers are only for information, and aren't settled, since one of its two states isn't counted as stable. At a charge of 0 the defect can capture an electron from the conduction-band bottom, which frees 4.99 eV. The atoms then move, by 3.3 amu^½ Å in mass-weighted distance, and give 1.44 eV to phonons, so the emission peaks at 3.55 eV. Of that relaxation, 0.36 eV is the correction for the cell's size, mostly for the ions' polarisation beyond it. The motion and its forces are only those within the cell. By the forces that set off that motion, the phonons' mean energy is 48 meV, and so the Huang–Rhys factor is 30. That makes the band 0.62 eV wide at half its height in the cold, and 0.73 eV at 300 K. The two states' parabolas cross 2.2 eV up, which is the classical barrier to capture without light. Any error in DD-RSH-CAM's gap passes into these energies. This capture is at the level (0/−1), 1.54 eV above the valence-band top and 4.99 eV below the conduction-band bottom. That isn't among the levels above, since the state at a charge of 0 misses being stable by 0.09 eV where it comes nearest."]}, "run_times": ["HSE06 single point, with a search for lower states, in our DFT code, 2 runs (72 atoms): 413 to 518 s each on 8 vCPUs (AMD EPYC, Intel Xeon).", "HSE06 relaxation, with a search for lower states, in our DFT code, 6 runs (72 atoms): 307 to 2,027 s each on 8 vCPUs (AMD EPYC, Intel Xeon).", "HSE06 band edges of the host in our DFT code (12 atoms): 26 s on 16 vCPUs (AMD EPYC).", "HSE06 relaxation of the host's own cell in our DFT code (12 atoms): 180 s on 8 vCPUs (Intel Xeon).", "HSE06 band edges of the host in our DFT code (12 atoms): 40 s on 8 vCPUs (AMD EPYC).", "DD-RSH-CAM single point, with a search for lower states, in our DFT code, 2 runs (72 atoms): 291 to 738 s each on 8 vCPUs (AMD EPYC).", "DD-RSH-CAM relaxation, with a search for lower states, in our DFT code, 6 runs (72 atoms): 609 to 7,823 s each on 8 vCPUs (AMD EPYC, Intel Xeon).", "DD-RSH-CAM band edges of the host in our DFT code (12 atoms): 32 s on 16 vCPUs (AMD EPYC).", "DD-RSH-CAM relaxation of the host's own cell in our DFT code (12 atoms): 278 s on 8 vCPUs (Intel Xeon).", "DD-RSH-CAM band edges of the host in our DFT code (12 atoms): 132 s on 8 vCPUs (AMD EPYC).", "HSE06 single point of a reference in our DFT code, 2 runs (1 to 2 atoms): 26 to 41 s each on 8 vCPUs (AMD EPYC).", "r²SCAN single point, with a search for lower states, in our DFT code, 5 runs (72 atoms): 38 to 318 s each on 8 vCPUs (AMD EPYC, Intel Xeon).", "r²SCAN single point of a reference in our DFT code, 2 runs (1 to 2 atoms): 4 to 8 s each on 8 vCPUs (AMD EPYC)."]}